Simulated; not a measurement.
{"formula": "SrCu2O3", "space_group": "Cmmm", "property": "barrier to an ion's migration", "of": {"ion": "Sr", "charge": 2, "mechanism": "vacancy", "path": "the easiest that leads in all three directions"}, "method": {"name": "r²SCAN in a supercell, on paths from nudged elastic bands in the learned potential PET-OMat", "program": "The DFT code, with UPET 0.3.1 and ASE 3.30 for the paths", "known_error": ""}, "notes": ["The barrier is the least energy, above the lowest form of one isolated vacancy, at which the hops that were found join into one network in three directions. The energy to make the vacancy, its binding to other defects, and zero-point motion are left out.", "The supercell has 96 atoms and repeats every 10.5 Å, with the crystal's lattice held. The vacancy is made by removing Sr²⁺, against a uniform background charge, so no polaron goes with it.", "The potential's own figures and the size corrections come from structures that the learned potential PET-OMat relaxed and DFT didn't. The potential was trained on PBE, and has no notion of charge.", "Each energy has its own size correction, for the strain between the defect and its periodic copies, which the potential finds in a cell of 288 atoms. By a sum over point charges, the charge's interaction with its copies makes the barrier too high by about 2.0 eV divided by the static permittivity, which wasn't calculated.", "The search follows a limited number of forms and hops, and can miss a lower path.", "Fixed settings of the search for hops, unless a run says otherwise: BFGS relaxes the defect's forms to 0.015 eV/Å or for 150 steps, whichever comes first. Each hop is first relaxed halfway along, in up to 5 of the roomiest ways past the atoms in between. Only hops that may bear on a barrier, and a few more, get a band, by one of those ways. Another way gets one only if its middle lies below that band's top, so a lower way can be missed. A band starts with 5 to 9 images between its ends, and has springs of 1 eV/Å² and the improved tangent. FIRE moves it to 0.3 eV/Å or for 25 steps, and then, with its top image climbing and looser limits for the others, to 0.04 eV/Å or for 80 steps. A band that passes a resting place is split there. A top image that hasn't settled is then moved on its own, by BFGS. A hop is given up if its ends relax to other places, if over 0.12 eV/Å is left on its top image, or if an atom jumps over 2.2 Å between images. In a larger cell BFGS relaxes each form and saddle to 0.01 eV/Å or for 110 steps, with a saddle kept from moving along its unstable mode, or along its band if none is found. It counts as lost there if its fastest atom's distance to one of its 4 nearest neighbours changes by over 0.3 Å. Any band still running 120 minutes into the search is stopped, and so is any relaxation at 180 minutes.", "Fixed settings of the denser bands in PET-OMat: up to 12 hops that still have no saddle, and may decide the easiest path or the barrier that was asked for, get such bands from two starts, and keep the lower. Those have 7 to 35 images between their ends, whatever number the run has set, and springs of 5 eV/Å². FIRE moves them whole for up to 250 steps, and only then do their top images climb, by BFGS. They are given up 220 minutes into the search, and in this potential the search's other two limits on time are 180 minutes longer than usual.", "Fixed settings of DFT's correction of a hop: it takes up to 10 quasi-Newton steps, which start from the potential's force constants and move no atom over 0.2 Å. They end once the next is predicted to change the energy by under 0.02 eV, or 0.06 after the last that is allowed, and that change is added. A saddle whose first forces reach 0.15 eV/Å (rms) is also tested by a step off it, if any step is left.", "The remaining notes are on the crystal's structure and ground state.", "The measured crystal that matches it was made under high pressure, and may be only metastable at normal pressure.", "r²SCAN can choose the wrong magnetic order, or give one to a crystal that really has none."], "caution": "Some of these results are doubtful; see the notes after them.", "values": {"barrier_in_all_three_directions_eV": 3.75, "hops_calculated_in_DFT": [{"between": "two Sr sites", "length_Å": 3.5, "direction": "along c", "saddle_above_the_lowest_form_eV": 2.72}, {"between": "two Sr sites", "length_Å": 6.09, "direction": "along ⟨110⟩", "saddle_above_the_lowest_form_eV": 3.75}], "neighbours_of_the_moving_ion": {"at_the_limiting_saddle": "4 O at 2.48 Å and 4 Cu at 2.72 Å", "nearest_other_atom_there": "O at 3.57 Å", "nearest_O_there_had_they_not_moved": "2.21 Å", "nearest_O_when_it_is_on_its_lattice_site": "8 at 2.63 Å"}, "size_correction_in_the_barrier_eV": -0.01, "by_the_learned_potential_alone": {"barrier_in_all_three_directions_eV": 3.24, "energies_along_the_limiting_hop_without_size_correction_eV": [0.0, 0.38, 1.37, 2.45, 2.96, 3.24, 2.98, 2.48, 1.39, 0.37, 0.0], "limiting_hop_bows_by_Å": 0.3}}, "structure": {"cell": {"a": 3.92, "b": 11.526, "c": 3.504}, "sites": [["Sr", "2a", 0, 0, 0], ["Cu", "4j", 0, 0.3347, 0.5], ["O", "2c", 0.5, 0, 0.5], ["O", "4j", 0, 0.1703, 0.5]], "relaxed_in": "r²SCAN", "starting_structure": "a calculated one from the Materials Project"}, "ground_state": {"method": "r²SCAN", "program": "dft", "energy_above_hull_meV_per_atom": 8, "magnetic_order": "antiferromagnetic"}, "notes_on_the_results": {"notes": ["The search tries no hop longer than 6.3 Å, and the 3.75 eV hop is nearly that long, so it may have missed a lower path.", "The supercell's net moment is 0.0 μB with the vacancy at rest, and 0.0 at the saddle. Each was started from one pattern of spins, and other states of the spins or orbitals, which weren't searched, could shift the barrier.", "On the potential's vacancy and saddle, r²SCAN found forces of 0.19 eV/Å (rms). Relaxing them in r²SCAN moved atoms by up to 0.07 Å. That took 2 steps for the vacancy and 2 steps for the saddle.", "Of 4 candidate hops, the potential has a finished band for 3. With no correction for the cell's size, it has the limiting hop's top at 3.24 eV. The lowest hop that this calculation left to the potential is one of 3.92 Å along a, with its top at 2.27 eV. Those with no finished band include one of 5.26 Å along ⟨101⟩, whose roughly relaxed middle lies at 4.83 eV.", "The easiest path, which crosses the crystal along a, takes 2.46 eV, by a calculation that rests partly on structures which only the potential relaxed.", "The potential's own barrier is rough, as any over 3 eV is, since a potential learns few cells that are so squeezed. To the potential this lattice is squeezed, with a mean pressure of 3.6 GPa, which can shift its own values. PET-OMat takes no spins as input, and learned mostly from parallel ones.", "In the supercell the potential has 2.27 eV for the saddle that limits its own easiest path, and on the same structures, with no atom moved, a second potential, MACE-MPA-0, has 1.92 eV.", "The remaining notes are on the crystal's structure and ground state.", "The crystal's relaxation began in space group Pmmn with 12 atoms in the primitive cell, and ended within 0.03 Å of the higher symmetry of space group Cmmm.", "Without a U, the gap in r²SCAN of a compound with moments on an open d shell can be several times too narrow."]}, "run_times": {"this_property": ["The learned potential PET-OMat, relaxations and nudged elastic bands for a vacancy's hops, then single points of the smaller cell in MACE-MPA-0 (95 atoms, at least 3 paths, minima and saddles relaxed again with 287 atoms): 3.8 min on 16 vCPUs (AMD EPYC).", "The learned potential PET-OMat, finite-difference Hessian to precondition DFT's steps, 3 runs (95 atoms): 76 to 97 s each on 4 vCPUs (AMD EPYC), summing to 4.5 min.", "r²SCAN single point, 10 runs (95 atoms, 1 k-point, spin-polarised, charged cell): 17 to 27 s each on 16 vCPUs (AMD EPYC), summing to 3.9 min.", "Together these used 2.4 vCPU-hours."]}}